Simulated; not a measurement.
{"formula": "Sc4In2O9", "space_group": "P-3c1", "property": "lattice thermal conductivity", "of": {"temperature_K": 300}, "method": {"name": "the phonons' Boltzmann equation with three-phonon, four-phonon and isotope scattering, and wave-like tunnelling between branches, on forces from r²SCAN", "program": "The DFT code, phono3py 4.13 and FourPhonon 1.3, with our own scripts for the force constants", "known_error": "In our test of r²SCAN near 300 K on 44 crystals that are bonded in three dimensions, it lay typically 13% above single crystals' measured values and 50% above polycrystals', and one in ten was off by a factor of 2."}, "notes": ["The crystal is taken as perfectly ordered, and any mixing of its elements on one kind of site, as in a solid solution, would usually lower the conductivity, and greatly if their masses differ widely.", "The conductivity is a mean over directions, for the perfect lattice as it is at 0 K, whether or not that survives to this temperature.", "The force constants were fitted to the forces in 48 randomly displaced supercells, with Born charges found by perturbation theory with r²SCAN.", "The strongest bonds set the cubic forces' share, which says little of a loosely held atom.", "The carriers' medians are weighted by the heat that each mode carries, and that of the free path needn't be the product of the other two. These medians follow whichever modes still carry the heat, so more scattering can raise them.", "Branches are counted from the lowest at each wavevector.", "The phonons' mesh has 147 wavevectors, and a listed mode's share of the heat is that of all its equivalent wavevectors together. The modes nearest Γ also stand for the longer waves that the mesh misses, so their shares, and those of the lowest frequencies, depend on the mesh.", "Tunnelling between branches is in the conductivity, and is left out of the shares of the heat and of the medians.", "The grains' walls are taken to scatter every phonon.", "An element's sites are numbered in the order in which the structure lists them.", "Wavevectors q are in the reciprocal axes of the conventional cell.", "The remaining notes are on the crystal's structure and ground state.", "The gap in r²SCAN is typically 20 to 30% too narrow, by our tests."], "structure": {"cell": {"a": 5.382, "c": 14.412}, "sites": [["Sc", "4d", "1/3", "2/3", 0.022], ["Sc", "4d", "1/3", "2/3", 0.3116], ["In", "4c", 0, 0, 0.1426], ["O", "6f", 0.3069, 0, 0.25], ["O", "12g", 0.0339, 0.3764, 0.9177]], "relaxed_in": "r²SCAN", "starting_structure": "a calculated one from the Alexandria database"}, "values": {"conductivity_W_per_m_K": 9.7, "conductivity_by_axis_W_per_m_K": {"a": 9.5, "b": 9.5, "c": 10}, "isotopically_pure_conductivity_W_per_m_K": 9.7, "conductivity_in_100_nm_grains_W_per_m_K": 5.2, "frequency_below_which_heat_is_carried_in_100_nm_grains_cm-1": {"50%": 84, "90%": 229}, "percent_of_heat_by_the_lowest_three_branches_in_100_nm_grains": 51, "lattice_thermal_diffusivity_mm2_per_s": 3.6, "isochoric_heat_capacity_MJ_per_m3_K": 2.67, "heat_carriers": {"median_free_path_nm": 94, "median_speed_km_per_s": 3.7, "median_lifetime_ps": 21, "percent_of_heat_capacity_that_carries_half_the_heat": 0.46}, "frequency_below_which_heat_is_carried_cm-1": {"50%": 72, "90%": 149}, "percent_of_heat_by_frequency_cm-1": {"0 to 50": 21, "50 to 75": 33, "75 to 100": 30, "100 to 125": 4, "125 to 150": 3, "150 to 175": 2, "175 to 200": 2, "200 to 225": 1, "225 to 250": 1, "over 250": 4}, "percent_of_heat_by_branch": {"1": 22, "2": 23, "3": 23, "4": 8, "5": 9, "6": 2, "7 to 90": 14}, "modes_that_carry_the_most_heat": [{"branch": 3, "at": "q = (1/7, 0, 0)", "equivalent_wavevectors": 6, "frequency_cm-1": 79, "speed_km_per_s": 7.3, "lifetime_ps": 21, "percent_of_heat": 11.3}, {"branch": 1, "at": "q = (1/7, 0, 0)", "equivalent_wavevectors": 6, "frequency_cm-1": 39, "speed_km_per_s": 3.8, "lifetime_ps": 49, "percent_of_heat": 7.3}, {"branch": 1, "at": "q = (0, 1/7, 1/3)", "equivalent_wavevectors": 6, "frequency_cm-1": 50, "speed_km_per_s": 3.7, "lifetime_ps": 63, "percent_of_heat": 7.0}, {"branch": 3, "at": "q = (0, 0, 1/3)", "equivalent_wavevectors": 2, "frequency_cm-1": 53, "speed_km_per_s": 6.6, "lifetime_ps": 58, "percent_of_heat": 6.9}, {"branch": 2, "at": "q = (0, 1/7, 1/3)", "equivalent_wavevectors": 6, "frequency_cm-1": 52, "speed_km_per_s": 3.9, "lifetime_ps": 45, "percent_of_heat": 5.7}, {"branch": 5, "at": "q = (1/7, 0, 1/3)", "equivalent_wavevectors": 6, "frequency_cm-1": 94, "speed_km_per_s": 6.4, "lifetime_ps": 13, "percent_of_heat": 4.2}, {"branch": 2, "at": "q = (1/7, 0, 1/3)", "equivalent_wavevectors": 6, "frequency_cm-1": 49, "speed_km_per_s": 3.6, "lifetime_ps": 39, "percent_of_heat": 4.1}, {"branch": 2, "at": "q = (1/7, 0, 0)", "equivalent_wavevectors": 6, "frequency_cm-1": 40, "speed_km_per_s": 3.8, "lifetime_ps": 27, "percent_of_heat": 3.8}], "heat_capacity_weighted_anharmonic_linewidth_percent_of_frequency": 1.6, "cubic_forces_at_classical_thermal_displacements_percent_of_harmonic": 15, "four_phonon_percent_of_heat_carrying_phonons_scattering": 3, "tunnelling_percent_of_conductivity": 6}, "ground_state": {"method": "r²SCAN", "program": "dft", "energy_above_hull_meV_per_atom": 45, "magnetic_order": "none"}, "notes_on_the_results": {"notes": ["The conductivity would be 3% higher without four-phonon scattering, and unchanged in the relaxation-time approximation.", "Our own correction for the longest sound waves, which phono3py's mesh samples poorly, gives 21% of the conductivity.", "Tunnelling isn't calculated again for the mean values without four-phonon scattering, with one isotope of each element and in grains, but is held at 0.59 W/(m K).", "By the fitted force constants, the lowest optical mode at Γ is 88 cm⁻¹, moving the atoms mostly perpendicular to c, with 48% of its kinetic energy on In, 30% on Sc (28% on Sc1) and 22% on O (22% on O2); and the lowest mode of the waves that double the cell, at A, is 45 cm⁻¹, moving the atoms mostly perpendicular to c, with 43% of its kinetic energy on In, 32% on Sc (16% on Sc1 and 16% on Sc2) and 25% on O (17% on O2).", "A separate calculation of its harmonic spectrum, by frozen waves, found no imaginary mode at its own wavevectors."]}, "run_times": {"this_property": ["Drawing of randomly displaced supercells: 3 s on 4 vCPUs (AMD EPYC).", "r²SCAN single point, 52 runs: from 10 s (90 atoms, 3 k-points) to 99 s (150 atoms, 2×2×2 k-mesh) on 16 vCPUs (AMD EPYC), summing to 20 min.", "r²SCAN DFPT permittivity and Born charges with their ground state (30 atoms, 36 k-points, further k-points of its own for the field's response): 4 s on one H100 GPU.", "phono3py and FourPhonon, phonon Boltzmann transport with three-phonon scattering and randomly sampled four-phonon processes, after a fit of force constants to given forces (30 atoms, 147 three-phonon q-points): 4.1 min on 16 vCPUs (AMD EPYC).", "Together these used 6.4 vCPU-hours and 4 s of an H100."]}}